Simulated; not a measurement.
{"reaction": "NbCl5 + NH3 → NbCl4(NH2) + HCl", "what": "Exchange of Cl in niobium pentachloride with NH3, in the gas", "ligands": {"NH2": "amido"}, "about": "Each species is calculated as one uncharged molecule in vacuum, in its lowest form found, whatever its form in a real solid, liquid or vapour. Molecules are chosen to fill series, and some have never been made.", "series": ["Exchange of Cl in MCl5 with NH3, in the gas", "Exchange of X in NbX5 with NH3, in the gas", "Exchange of Cl in NbCl5 with a co-reactant, in the gas"], "method": {"program": "The DFT code, in Gaussian basis sets, with all electrons and scalar relativity (X2C).", "structures": "Shapes, conformers and spins were searched with the learned potential OrbMol-v2. The lowest few of each spin were then relaxed in PBE0-D3(BJ), which also gave the harmonic vibrations. That used x2c-TZVPPall on C and H, and the energies' basis on other atoms.", "energies": "Single points on those structures, each with a search for lower electronic states, in x2c-TZVPPall (quadruple zeta from K on) with added diffuse functions, and with no counterpoise correction. Open shells are unrestricted, and so is a singlet where that lowers it. Each species has the spin that is lowest in ωB97M-V, which is the main method. ωB97M(2) is a double hybrid.", "CCSD(T)": "On restricted Hartree–Fock orbitals, in x2c-TZVPPall, plus MP2's change on going to x2c-QZVPPall with added diffuse functions. Hf to Hg instead have cc-pwCVTZ-PP and cc-pwCVQZ-PP, with core potentials. The valence is correlated, with any shells just under it, and the rest is frozen. It isn't extrapolated to a complete basis.", "thermal_terms": "An ideal gas at 1 bar, of rigid rotors with PBE0-D3(BJ)'s unscaled harmonic vibrations. The entropy of modes under about 100 cm⁻¹ is damped by Grimme's formula. Only one conformer counts, so entropies and free energies of floppy molecules are rough. All the methods share these terms, and the spin–orbit shift.", "charges_and_bond_orders": "Intrinsic charges and spin populations come from the DFT code's own form of intrinsic atomic orbitals, and bond orders are Wiberg–Mayer indices in similar orbitals.", "spin_orbit_coupling": "Its shift is that of self-consistent two-component PBE0, in a triple-zeta basis with spin–orbit core potentials on heavy atoms. A light degenerate radical has its first-order lowering instead, and a free F, Cl or Br atom has its hydride's shift plus that lowering (an atom's from the DFT code's built-in PBE atom)."}, "check_against_measurements": "This reaction counts as unchecked, as the check had too few cases like it. On 30 measured exchange enthalpies (nearly all the mean, per ligand, of replacing all of a centre's halides, methyls or hydrides with HF or water), ωB97M-V is off by a mean of 5 kJ/mol (11%), and passes the marks that were set beforehand.", "check_of_the_search": "Of 139 random reactions that were searched again, with 2.5 times the effort and other random starts, 0 of 263 species and 2 of 32 saddles came out over 4 kJ/mol lower. The largest fall in a barrier was 41 kJ/mol (13%). The reaction enthalpies moved by a mean of 0.1 kJ/mol (0.04%). That leaves out 1 whose repeat hadn't ended.", "products_less_reactants": {"enthalpy_at_298_K_kJ_per_mol": {"ωB97M-V": 13.9, "PBE0-D3(BJ)": 22.3, "r²SCAN-D4": 25.2, "ωB97M(2)": 16.0, "CCSD(T)": 12.2}, "agreement": "The 5 values agree on its sign. They span 13 kJ/mol, or 93% of ωB97M-V's.", "its_parts_kJ_per_mol": {"ωB97M-V electronic energy": 22.4, "spin–orbit shift": 0.1, "PBE0-D3(BJ) zero-point energy": -7.9, "heating to 298 K": -0.6}, "PBE0-D3(BJ)_entropy_at_298_K_J_per_mol_K": 3, "ωB97M-V_Gibbs_energy_at_1_bar_kJ_per_mol": {"298 K": 13, "500 K": 12, "700 K": 10}, "D3(BJ)_dispersion's_part_of_PBE0's_value_kJ_per_mol": 0.4}, "barrier": {"path": "One step, in the reactant's spin, in which one molecule of the co-reactant binds to the centre, and passes a hydrogen to the leaving ligand's donor atom. No other mechanism was searched, and one may be faster. Any complex of the two reactants isn't calculated here. Where a Lewis acid meets a base such as NH3 or H2O, the barrier from their complex can be higher by 100 kJ/mol or more.", "search": "It's the lowest found in 16 tries with the learned potential OrbMol-v2, refined in PBE0-D3(BJ). It was followed downhill to both sides in PBE0-D3(BJ) too.", "check_against_measurements": "This kind of step is unchecked, as the check had no such case. A check on 9 measured activation energies (of β-hydride elimination from alkyls of B, Al and Ga, and of the decay of SiH4, Si2H6 and GeH4) missed its marks, as only 5 gave a saddle in PBE0. With ωB97M-V added for such saddles, 9 of the same cases give one, and ωB97M-V is off by a mean of 10 kJ/mol (6.3%), and most on Si2H6, whose saddle lies under its products. Its changes between like molecules are 83% off, and too few are clear for a verdict.", "from_the_separate_reactants_to_the_saddle_without_tunnelling": {"enthalpy_at_298_K_kJ_per_mol": {"ωB97M-V": 29.1, "PBE0-D3(BJ)": 26.5, "r²SCAN-D4": 25.3, "ωB97M(2)": 29.6, "CCSD(T)": 27.7}, "agreement": "The 5 values agree on its sign. They span 4 kJ/mol, or 15% of ωB97M-V's.", "its_parts_kJ_per_mol": {"ωB97M-V electronic energy": 38.7, "spin–orbit shift": 0.1, "PBE0-D3(BJ) zero-point energy": -4.7, "heating to 298 K": -5.0}, "PBE0-D3(BJ)_entropy_at_298_K_J_per_mol_K": -144, "ωB97M-V_Gibbs_energy_at_1_bar_kJ_per_mol": {"298 K": 72, "500 K": 102, "700 K": 131}, "D3(BJ)_dispersion's_part_of_PBE0's_value_kJ_per_mol": -13.0}, "saddle_in_PBE0-D3(BJ)": {"imaginary_wavenumber_cm⁻¹": 276, "breaking": [{"bond": "N–H", "length_Å": 1.603, "order": 0.22}, {"bond": "Nb–Cl", "length_Å": 3.033, "order": 0.17}], "forming": [{"bond": "Cl–H", "length_Å": 1.38, "order": 0.69}, {"bond": "Nb–N", "length_Å": 2.043, "order": 0.82}], "moving_hydrogen's_intrinsic_charge_e": 0.23, "centre's_intrinsic_charge_e": 1.35, "atoms_Å": "Nb 0.000 0.000 0.000; Cl -1.957 -1.194 -0.236; Cl -1.788 1.810 1.651; Cl 1.347 -1.444 -1.068; Cl -0.556 1.535 -1.603; Cl 1.651 1.319 0.919; N -0.197 -0.608 1.940; H -1.143 0.677 2.100; H -0.802 -1.376 2.194; H 0.532 -0.447 2.620"}}, "rates": {"method": "Transition-state theory for this one path, with no tunnelling or recrossing, for a free precursor molecule in 100 Pa of the co-reactant. It's capped where the step or its reverse would outrun the collisions of hard spheres 5 Å across. Where the two bind by over about 90 kJ/mol, most of the precursor can be held as their complex, and reacts more slowly than this. It's the forward rate alone, in the high-pressure limit, so a small molecule at a reactor's pressure can be far slower, and a surface far faster. The rates aren't checked against measurements, and an error of 10 kJ/mol changes one 8-fold at 300 °C. The methods share their entropies, whose error can be tenfold too, and isn't in the spread.", "200 °C": {"log10_of_the_rate_per_s": {"ωB97M-V": -0.8, "PBE0-D3(BJ)": -0.5, "r²SCAN-D4": -0.4, "ωB97M(2)": -0.9, "CCSD(T)": -0.7}, "spread_across_methods_in_powers_of_ten": 0.5, "in_ωB97M-V": {"set_by": "the saddle", "ΔH_kJ_per_mol": 30, "log10_of_the_prefactor_of_exp(−ΔH/RT)_per_s": 2.5}}, "300 °C": {"log10_of_the_rate_per_s": {"ωB97M-V": -0.2, "PBE0-D3(BJ)": 0.1, "r²SCAN-D4": 0.2, "ωB97M(2)": -0.2, "CCSD(T)": 0.0}, "spread_across_methods_in_powers_of_ten": 0.4, "in_ωB97M-V": {"set_by": "the saddle", "ΔH_kJ_per_mol": 31, "log10_of_the_prefactor_of_exp(−ΔH/RT)_per_s": 2.6}}, "400 °C": {"log10_of_the_rate_per_s": {"ωB97M-V": 0.3, "PBE0-D3(BJ)": 0.5, "r²SCAN-D4": 0.6, "ωB97M(2)": 0.2, "CCSD(T)": 0.4}, "spread_across_methods_in_powers_of_ten": 0.3, "in_ωB97M-V": {"set_by": "the saddle", "ΔH_kJ_per_mol": 32, "log10_of_the_prefactor_of_exp(−ΔH/RT)_per_s": 2.8}}}, "species": [{"species": "NbCl5", "name": "niobium pentachloride", "formula": "Cl5Nb", "spin": "singlet", "starts_relaxed": {"by the learned potential": 16, "by DFT, until clearly higher": 3}, "in_PBE0-D3(BJ)": {"bonds_to_the_centre": [{"ligand": "Cl", "count": 3, "distances_Å": {"Nb–Cl": 2.263}, "bond_order": 1.06, "relaxed_force_constant_N_per_m": 229, "ligand's_intrinsic_charge_e": -0.23}, {"ligand": "Cl", "count": 2, "distances_Å": {"Nb–Cl": 2.312}, "bond_order": 0.95, "relaxed_force_constant_N_per_m": 216, "ligand's_intrinsic_charge_e": -0.3}], "angles_degrees": {"Cl–Nb–Cl": [90, 120, 180]}, "centre's_charge_e": {"intrinsic": 1.28, "Bader": 2.43}, "dipole_moment_D": 0.0, "highest_filled_level_eV": -9.15, "orbital_gap_eV": 4.86, "zero_point_energy_kJ_per_mol": 17.7, "entropy_at_298_K_J_per_mol_K": 394, "strongest_harmonic_infrared_bands_[cm⁻¹,km/mol]": [[146, 7], [176, 6], [404, 246], [438, 264]], "atoms_Å": "Nb 0.000 0.000 0.000; Cl -1.418 -1.744 0.259; Cl -1.399 1.328 1.274; Cl 1.399 -1.327 -1.276; Cl -0.253 1.413 -1.749; Cl 1.671 0.332 1.489"}}, {"species": "NH3", "name": "ammonia", "formula": "H3N", "smiles": "N", "spin": "singlet"}, {"species": "NbCl4(NH2)", "name": "amidotetrachloroniobium", "formula": "H2Cl4NNb", "spin": "singlet", "starts_relaxed": {"by the learned potential": 24, "by DFT, until clearly higher": 3}, "in_PBE0-D3(BJ)": {"bonds_to_the_centre": [{"ligand": "Cl", "count": 2, "distances_Å": {"Nb–Cl": 2.318}, "bond_order": 0.93, "relaxed_force_constant_N_per_m": 206, "ligand's_intrinsic_charge_e": -0.32}, {"ligand": "Cl", "count": 2, "distances_Å": {"Nb–Cl": 2.281}, "bond_order": 0.98, "relaxed_force_constant_N_per_m": 232, "ligand's_intrinsic_charge_e": -0.29}, {"ligand": "NH2", "count": 1, "distances_Å": {"Nb–N": 1.938}, "bond_order": 1.17, "relaxed_force_constant_N_per_m": 376, "ligand's_intrinsic_charge_e": -0.15}], "angles_degrees": {"Cl–Nb–Cl": [93, 121, 169], "Cl–Nb–N": [84, 120]}, "centre's_charge_e": {"intrinsic": 1.38, "Bader": 2.49}, "dipole_moment_D": 2.27, "highest_filled_level_eV": -8.74, "orbital_gap_eV": 4.8, "zero_point_energy_kJ_per_mol": 82.5, "entropy_at_298_K_J_per_mol_K": 402, "strongest_harmonic_infrared_bands_[cm⁻¹,km/mol]": [[389, 225], [436, 118], [488, 167], [711, 113], [3582, 89]], "atoms_Å": "Nb 0.000 0.000 0.000; Cl -0.862 -1.798 -1.182; Cl 0.760 1.548 1.549; Cl 2.057 -0.211 -0.963; Cl -1.543 1.445 -0.854; N -0.442 -1.060 1.561; H -0.864 -1.974 1.507; H -0.271 -0.750 2.505"}}, {"species": "HCl", "name": "hydrogen chloride", "formula": "HCl", "smiles": "Cl", "spin": "singlet"}], "run_times": ["search over shapes, conformers and spins, with the learned potential OrbMol-v2, 4 runs (2 to 8 atoms): 9 to 43 s each on 4 vCPUs (AMD EPYC).", "PBE0-D3(BJ) relaxations and vibrations, in the DFT code, 4 runs (2 to 8 atoms): 4 to 695 s each on 4 vCPUs (AMD EPYC).", "single points in four functionals, with PBE0's charges and bond orders, in the DFT code, 4 runs (2 to 8 atoms): 8 to 124 s each on 4 vCPUs (AMD EPYC).", "PBE0 single points without and with spin–orbit coupling, in the DFT code, 5 runs (2 to 10 atoms): 3 to 27 s each on 4 vCPUs (AMD EPYC).", "CCSD(T) in a triple-zeta basis, and MP2 in a quadruple-zeta one, in the DFT code, 3 runs (6 to 10 atoms): 39 to 160 s each on 16 vCPUs (AMD EPYC).", "CCSD(T) in a triple-zeta basis, and MP2 in a quadruple-zeta one, in the DFT code, 2 runs (2 to 4 atoms): 3 s each on 4 vCPUs (AMD EPYC).", "search for the saddle point, with the learned potential OrbMol-v2 (10 atoms): 146 s on 4 vCPUs (AMD EPYC).", "PBE0-D3(BJ) saddle search and vibrations, in the DFT code (10 atoms): 601 s on 8 vCPUs (AMD EPYC).", "single points in four functionals, with PBE0's charges and bond orders, in the DFT code (10 atoms): 122 s on 8 vCPUs (AMD EPYC)."]}